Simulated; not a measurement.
{"formula": "Ba4Ru2WO12", "space_group": "R3m", "property": "refractive index and optical absorption", "method": {"name": "r²SCAN by independent particles, moved to HSE06's gap, without excitons, local fields, phonons or spin–orbit coupling", "program": "dft", "known_error": "We have no test on magnets, and in our tests on 54 other crystals with direct gaps over 1.2 eV, it missed the refractive index measured below the gap by 3% on average."}, "notes": ["Spin–orbit coupling, which is left out, may change the gap and this spectrum.", "The onsets share the error of HSE06's gap. In our one test on a magnet of a 4d or 5d metal HSE06's gap was about 2 eV wider than the measured one, and in 44 magnetic insulators of 3d metals it missed by 0.7 eV on average.", "Coordinates of k are in the reciprocal axes of the conventional cell.", "The remaining notes are on the crystal's structure and ground state.", "The magnetic orders were compared without spin–orbit coupling, which is strong on Ru, and can change which is lowest.", "r²SCAN can choose the wrong magnetic order, or give one to a crystal that really has none."], "caution": "Some of these results are doubtful; see the notes after them.", "values": {"refractive_index_at_long_wavelengths": 2.46, "electronic_permittivity": 6.06, "refractive_index_at_589_nm": 2.97, "refractive_index_at_589_nm_by_polarisation": {"across c": 3.01, "along c": 2.9}, "birefringence_at_long_wavelengths": 0.098, "birefringence_at_589_nm": 0.113, "abbe_number": null, "onset_of_direct_absorption_at_1_per_μm_eV": 2.1, "onset_above_band_gap_eV": 0.25, "onset_of_direct_absorption_at_10_per_μm_eV": 2.28, "direct_absorption_at_589_nm_per_μm": 1.1, "efficiency_of_an_ideal_solar_cell_0.5_μm_thick_by_direct_absorption_percent": 15.9}, "structure": {"cell": {"a": 5.71, "c": 27.923}, "sites": [["Ba", "3a", 0, 0, 0], ["Ba", "3a", 0, 0, 0.1542], ["Ba", "3a", 0, 0, 0.4196], ["Ba", "3a", 0, 0, 0.581], ["Ru", "3a", 0, 0, 0.29], ["Ru", "3a", 0, 0, 0.7086], ["W", "3a", 0, 0, 0.8687], ["O", "9b", 0.1593, 0.8407, 0.7424], ["O", "9b", 0.1617, 0.8383, 0.3289], ["O", "9b", 0.1664, 0.8336, 0.9153], ["O", "9b", 0.1744, 0.8256, 0.5034]], "relaxed_in": "r²SCAN", "starting_structure": "a calculated one from the Open Quantum Materials Database"}, "ground_state": {"method": "r²SCAN", "program": "dft", "energy_above_hull_meV_per_atom": 0, "magnetic_order": "ferrimagnetic"}, "notes_on_the_results": {"notes": ["Every transition is moved up by 1.07 eV, which makes the least direct gap 1.85 eV, as in HSE06. That is also its band gap.", "The transition across r²SCAN's least direct gap, at the zone-boundary point k = (0.5, 0, 0.5), is forbidden or nearly so: its Kane energy 2|p|²/m is under 0.01 eV. The first transition at that point whose mean Kane energy is 1 eV or more lies 2.24 eV higher.", "Some polarisation reaches 1 per μm at 2.07 eV, and at 2.17 eV all of them do, a spread of 0.11 eV. By axis, it is first reached at 2.17 eV across c and 2.07 eV along c.", "Up to 9 eV, the mean ε₂, smoothed, has peaks of 6.5 at 2.4 eV, 5.4 at 4.1 eV, 5.5 at 5.5 eV and 5.9 at 6.9 eV.", "Light of 589 nm lies above the direct gap, so the index there is the real part of a complex one, which we haven't tested and which can change fast with the wavelength. The mean index doesn't rise from 656 nm to 486, where it is 2.75 and 1.18, so it has no Abbe number.", "Sunlight (AM1.5G) offers 18.4 mA/cm² above the band gap of 1.84 eV, of which a film 500 nm thick on a mirror, with no reflection at its front, absorbs 11.2. With only the radiative loss of a perfect absorber with that gap, a film's efficiency would be 15.9%. That is as uncertain as the absorption near the edge.", "The shift exceeds the gap that it corrects, so the strength of the absorption near the edge is uncertain. Where that absorption is strong, the index is uncertain too, even at long wavelengths. In a magnet one shift for all transitions is crude, and those within an ion's own shell, which colour many such crystals, are missing. If p, d or f levels of W form a band edge, spin–orbit coupling mixes them, which can brighten a weak or forbidden transition, though not one that parity forbids, and can shrink the spread between polarisations.", "The remaining notes are on the crystal's structure and ground state.", "Without a U, the gap in r²SCAN of a compound with moments on an open d shell can be several times too narrow."]}, "run_times": {"this_property": ["HSE06 single point (19 atoms, 32 k-points, spin-polarised): 43 s on 16 vCPUs (AMD EPYC).", "r²SCAN single point with independent-particle optics, 2 runs (19 atoms, 196 k-points, spin-polarised): 42 s (1 k-point for the optics, 60 empty bands) and 13 min (92 empty bands) on 16 vCPUs (AMD EPYC).", "Together these used 4.0 vCPU-hours."]}}